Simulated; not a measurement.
{"formula": "Fe2VS4", "space_group": "P-1", "property": "band gap", "method": {"name": "HSE06, without phonons or spin–orbit coupling", "program": "dft", "known_error": "In our tests on 44 magnetic insulators of 3d metals, HSE06 missed the measured gap, mostly an edge of absorption, by 0.7 eV on average, and was usually too wide."}, "notes": ["Whether the gap is direct is judged in the zone of the magnetic cell, which is twice as large as the crystal's primitive cell and folds its bands.", "HSE06 can open a false gap in a magnetic chalcogenide, pnictide or intermetallic compound of V, Cr, Fe, Co or Ni that is really a metal, or make a real gap far too wide: in one of our tests three times the measured one.", "The remaining notes are on the crystal's structure and ground state.", "Without a U, r²SCAN can turn an insulating sulfide or selenide with moments into a metal, as r²SCAN did GaV₄S₈ in our tests, though most such metals had no gap in HSE06 either.", "r²SCAN can give a metal moments that are too large, or that the real one lacks, and can choose the wrong order."], "values": {"band_gap_eV": 0.71, "gap_type": "indirect", "least_direct_gap_eV": 0.83}, "structure": {"cell": {"a": 3.495, "b": 6.028, "c": 6.415, "alpha": 63.61, "beta": 74.92, "gamma": 88.85}, "sites": [["Fe", "2i", 0.3022, 0.3008, 0.4657], ["V", "1a", 0, 0, 0], ["S", "2i", 0.1024, 0.4453, 0.7661], ["S", "2i", 0.3722, 0.0286, 0.2647]], "relaxed_in": "r²SCAN", "starting_structure": "a guess, made by putting other elements into a known structure and scaling its cell"}, "ground_state": {"method": "r²SCAN", "program": "dft", "energy_above_hull_meV_per_atom": 71, "band_gap_eV": 0.0, "magnetic_order": "antiferromagnetic"}, "notes_on_the_results": {"notes": ["The structure was relaxed as a metal's, since r²SCAN leaves it no gap.", "The remaining notes are on the crystal's structure and ground state.", "The crystal's relaxation began in space group C2/m with 7 atoms in the primitive cell, and didn't keep that symmetry.", "Another structure of this formula, one from the Materials Project in space group Cm, lies 24 meV per atom below the crystal."]}, "run_times": {"this_property": ["HSE06 single point with band energies, 3 runs (14 atoms, 72 k-points, spin-polarised): from 70 s (bands at 7 k-points) to 2.1 min (bands at 9 k-points) on 16 vCPUs (AMD EPYC), summing to 4.7 min.", "PBEsol+U single point, 4 runs (14 atoms, 18 k-points, spin-polarised): 8 to 15 s each on 4 vCPUs (AMD EPYC), summing to 44 s.", "PBEsol+U search for the lowest filling of the orbitals (14 atoms, 18 k-points, spin-polarised, light settings): 5.5 min on 4 vCPUs (AMD EPYC).", "PBEsol+U single point, 2 runs (14 atoms, 18 k-points, spin-polarised): 10 to 12 s each on 4 vCPUs (AMD EPYC).", "Together these used 1.7 vCPU-hours."]}}